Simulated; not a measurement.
{"property": "binding of a point defect to a dislocation", "host": "GaSb", "host_structure": "zinc-blende", "dislocation": "30° Shockley partial", "burgers_vector": "1/6⟨112⟩, 2.50 Å long", "line": "⟨110⟩", "glide_plane": "{111}", "core": "Ga core", "form": "glide set, with its core atoms paired along the line", "defect": "Se in place of Sb", "series": ["Substitutes for Sb, and its vacancy, at the 30° Shockley partial (Ga core) in GaSb, by defect", "Se in place of Sb at the dislocations of GaSb, by dislocation"], "definition": "The defect's energy in the perfect crystal less that at its best place found at the core, each over the same cell without it, so that a positive value means attraction. The defect is defined by the atoms added and removed, and may take any shape. The main value has the Fermi level at the middle of each method's own gap, and on each side the charge that HSE06 makes stable there, among those found. The cores' own bands keep their filling.", "cell": "A periodic cell of 576 atoms, 17.3 Å long along the line, has two straight dislocations of opposite sign, joined by a ribbon of intrinsic stacking fault. Each lies 21 Å from the nearest other, and the cell was strained to cancel its mean stress, except along the line. The two cores are chemically unlike, and can carry opposite charges, which shifts each one's electrostatic potential. One dislocation takes the defect.", "method": "Plane-wave PAW DFT in our DFT code, at 0 K, with no vibrations or spin–orbit coupling. Every run has a cutoff of 330 eV (the middle of its fade, and below the program's default for many elements), with our DFT code's larger frozen core for Sb, and Gaussian smearing of 0.01 eV. r²SCAN relaxed the structures, at its own lattice. The values in HSE06 and a dielectric-dependent r²SCAN hybrid (6.4% exact exchange, which is 1/ε∞ in r²SCAN) are single points on those. Each supercell's energy follows our DFT code's search for lower electronic states, magnetic ones included. The reference is a perfect supercell of 576 atoms with the same length along the line. Forces are under 0.02 eV/Å, at the k-point (¼, ¼, ¼). Charged cells have Kumagai and Oba's correction, with r²SCAN's static permittivity (a mean of 16.8), and the two cells are aligned by the potential at the atoms farthest from the cores. A charge counts only where our own test finds its carriers bound to the defect, and not spread through the cell or along a core. A carrier that only a hybrid's own relaxation would trap is missed.", "search": "At the core the learned potential PET-MAD made 68 relaxations, from unlike sites and from random leaps. At each charge of the main search another learned potential relaxed 48 starts. DFT relaxed 15 structures: the lowest of those and some sites picked for their strain or bonding, and at other charges its own lowest and some with a bond opened. The perfect crystal was searched likewise, with 3 in DFT.", "known_errors": "This kind of calculation missed its small check against measurements. In Si, r²SCAN binds neutral O 44% and neutral B 90% more strongly than measured, and neutral Au 53% more weakly, though measurements average over sites. A weaker check of sites, mostly against images of nitride alloys, passed with 9 of 10: in eight cases in GaN, AlN and diamond (four from one experiment) r²SCAN puts the solute on the observed side of the core, as its size alone would, and in GaN it picks the dislocation that gathers more Al, but not the one that gathers more Mg. Binding energies in other hosts, and the charge levels, are unchecked. In 15 repeats, a cell with 1.8 times the atoms changed r²SCAN's binding by 0.025 eV (3%) on average, and by up to 0.08 eV (20%) for a charged dopant in GaAs. In 5, a longer line changed it by 0.016 eV (1%) on average. In 29 random cases, two searches from different seeds, one twice as wide and neither with exchanges of atoms, gave main values within 0.05 eV in 25. For a vacancy and an interstitial in SiC they differed by 0.6 and 0.7 eV (19 and 66%). In 6 cases the energy at some charge differed by over 0.1 eV, so the other charges and the levels are less sure. On 67 bindings in 14 semiconductors, r²SCAN in VASP differed by 0.024 eV (2%) on average, and at most by 0.18 eV (43%), for Cu in InP. That leaves out five in which VASP ended in another spin state, and those in which it gave no value. In 58 tests of r²SCAN, PBEsol and RPBE on small cells, these settings gave forces within 0.5% of those at 600 eV with the default cores.", "doubts": ["A charged defect's binding here includes the electrostatic potential of a charged line, which depends on the distance to the other core, and in a real crystal on its screening.", "Some of these results are doubtful; see the notes after them."], "charge": {"at_the_core": 1, "in_the_perfect_crystal": 1}, "binding_energy_eV": {"r²SCAN": 0.4, "HSE06": 0.42, "dielectric-dependent r²SCAN hybrid": 0.41}, "agreement": "All find attraction. They span 0.02 eV, or 5% of their mean size.", "by_charge": {"+1": {"r²SCAN at the core": "4 Ga at 2.58–2.63 Å, 0.0 μB", "r²SCAN in the perfect crystal": "4 Ga at 2.63–2.64 Å, 0.0 μB", "binding_eV": {"r²SCAN": 0.4, "HSE06": 0.42}}, "0": {"r²SCAN at the core": "leaves electrons in a band", "r²SCAN in the perfect crystal": "leaves electrons in a band"}, "−1": {"r²SCAN at the core": "leaves electrons in a band", "r²SCAN in the perfect crystal": "leaves electrons in a band"}}, "charge_levels": {"about": "Transitions between the charges that count, in eV above the perfect crystal's valence edge, so with no shallow, hydrogen-like ones. HSE06 has only the charges that r²SCAN makes stable, or nearly so, in or near its gap, at the core or in the crystal. The core's are given only within the window in which the clean core stays neutral, as judged by the clean array's bands and by opening a bond to trap two carriers.", "r²SCAN": {"crystal's_gap": 0.42, "in_the_perfect_crystal": "none found", "window": [0.09, 0.36], "at_the_core": "none found", "binding_eV_with_the_Fermi_level_at_the_window's_ends": [0.4, 0.4]}, "HSE06": {"crystal's_gap": 0.78, "in_the_perfect_crystal": "none found", "window": [0.1, 0.69], "at_the_core": "none found", "binding_eV_with_the_Fermi_level_at_the_window's_ends": [0.42, 0.42]}}, "by_place": {"about": "r²SCAN's binding at each unlike place that it relaxed, with the charge +1 there and in the perfect crystal.", "columns": ["x from the core's middle (Å)", "y", "the clean site's volume (% over the crystal's)", "nearest atoms", "binding (eV)"], "rows": [[0.0, 3.2, 0.3, "4 Ga at 2.58–2.63 Å", 0.4], [0.1, 3.2, 0.5, "4 Ga at 2.55–2.69 Å", 0.39], [-2.3, -0.5, 0.4, "4 Ga at 2.56–2.70 Å", 0.36], [2.4, -0.6, 1.1, "4 Ga at 2.55–2.70 Å", 0.36], [-1.2, 6.7, -2.5, "4 Ga at 2.56–2.64 Å", 0.24], [2.2, -0.5, 9.8, "4 Ga at 2.63–2.76 Å", 0.13], [9.5, -11.2, 0.1, "4 Ga at 2.63–2.65 Å", -0.01, "between the dislocations"], [-0.4, -4.1, 3.8, "3 Ga at 2.52–2.63 Å", -0.03]]}, "structures_in_r²SCAN": {"about": "Of the main states. Atoms are given in Å from the guest, with z along the line, and at the core y normal to {111}. The crystal's nearest neighbours are 2.66 Å apart. A Löwdin charge depends on its basis, and suits only a comparison of the two places.", "clean_core": {"period_ang": 8.67, "in_8.67_ang_of_line": {"rings_of_3_4_5_or_7_atoms": {"5": 3}, "atoms_without_their_four_usual_neighbours": {"Ga bonded to 1 Ga and 3 Sb": 2}}, "shortest_and_longest_bonds_ang": {"Ga–Sb": [2.61, 2.76], "Ga–Ga": [2.51, 2.51]}, "least_and_greatest_bond_angle_deg": [87, 130]}, "at_the_core": {"ang_from_the_core's_middle": 3.2, "side": "the extra half-plane's (compressed)", "clean_site's_Voronoi_volume_percent_over_the_crystal's": 0.3, "clean_site's_neighbours": {"Ga": 4}, "electron's_potential_energy_at_the_clean_site_over_the_far_atoms'_eV": 0.29, "nearest_atoms": "4 Ga at 2.58–2.63 Å", "ang_off_its_site": 0.06, "host_atoms_that_moved_over_0.3_bonds": 0, "Lowdin_charge_e": 0.0, "moment_added_to_the_cell_muB": 0.0, "charge_correction_eV": 0.05, "atoms": ["Se 0.00 0.00 0.00", "Ga 2.45 0.78 -0.23", "Ga -1.16 0.75 -2.19", "Ga -1.21 0.89 2.15", "Ga 0.00 -2.50 0.83", "Sb 3.66 -0.20 1.88", "Sb -3.62 -0.16 -2.01", "Ga 0.08 -2.53 3.35", "Sb 2.09 -3.62 -0.47", "Sb -1.18 3.41 -2.20", "Sb 0.07 -0.04 4.24", "Sb 2.50 3.42 -0.20", "Sb -1.22 3.50 2.09", "Sb -3.62 -0.20 2.28", "Sb -2.29 -3.67 0.25", "Sb 3.65 -0.14 -2.45", "Sb 0.07 -0.09 -4.42"]}, "in_the_perfect_crystal": {"nearest_atoms": "4 Ga at 2.63–2.64 Å", "ang_off_its_site": 0.0, "host_atoms_that_moved_over_0.3_bonds": 0, "Lowdin_charge_e": -0.01, "moment_added_to_the_cell_muB": 0.0, "charge_correction_eV": 0.05, "atoms": ["Se 0.00 0.00 0.00", "Ga 2.48 0.88 0.00", "Ga 0.00 -2.63 0.00", "Ga -1.24 0.88 -2.15", "Ga -1.24 0.88 2.16", "Sb -3.74 -0.02 2.14", "Sb -1.23 3.53 2.14", "Sb -1.23 3.53 -2.14", "Sb -3.74 -0.02 -2.14", "Sb 1.26 -3.51 2.17", "Sb -2.51 -3.51 0.00", "Sb 2.48 3.53 0.00", "Sb 3.73 -0.01 2.17", "Sb 1.26 -3.51 -2.17", "Sb 3.73 -0.01 -2.17", "Sb 0.02 -0.01 4.32", "Sb 0.02 -0.01 -4.32"]}}, "notes_on_the_results": {"doubts": ["Our DFT code warned of gap_may_close in HSE06 and the dielectric-dependent r²SCAN hybrid."]}, "run_times": ["r²SCAN relaxation of the host alone in the dipole's cell, with a search for lower electronic states, in our DFT code (576 atoms): 65 s on one H100.", "a search of a defect's sites and shapes, with the learned potential PET-MAD, 2 runs (576 atoms): 135 to 149 s each on 16 vCPUs (AMD EPYC, Intel Xeon).", "r²SCAN relaxation of the defect in the dipole's cell, with a search for lower electronic states, in our DFT code, 15 runs (576 atoms): 63 to 147 s each on one H100.", "relaxations with a learned potential, and not DFT, 6 runs (576 atoms): 3 to 7 s each on one shared H100.", "HSE06 single point of the defect in the dipole's cell, with a search for lower electronic states, in our DFT code, 2 runs (576 atoms): 155 to 169 s each on one H100.", "HSE06 single point of the host alone in the dipole's cell, with a search for lower electronic states, in our DFT code (576 atoms): 136 s on one H100.", "r²SCAN relaxation of carriers that the clean core traps, in the dipole's cell, with a search for lower electronic states, in our DFT code, 2 runs (576 atoms): 66 to 72 s each on one H100.", "HSE06 single point of carriers that the clean core traps, in the dipole's cell, with a search for lower electronic states, in our DFT code (576 atoms): 133 s on one H100.", "dielectric-dependent r²SCAN hybrid single point of the defect in the dipole's cell, with a search for lower electronic states, in our DFT code (576 atoms): 188 s on one H100.", "dielectric-dependent r²SCAN hybrid single point of the host alone in the dipole's cell, with a search for lower electronic states, in our DFT code (576 atoms): 178 s on one H100.", "r²SCAN relaxation of the host alone in the perfect supercell, with a search for lower electronic states, in our DFT code (576 atoms): 57 s on one H100.", "r²SCAN relaxation of the defect in the perfect supercell, with a search for lower electronic states, in our DFT code, 3 runs (576 atoms): 63 to 152 s each on one H100.", "HSE06 single point of the defect in the perfect supercell, with a search for lower electronic states, in our DFT code (576 atoms): 163 s on one H100.", "HSE06 single point of the host alone in the perfect supercell, with a search for lower electronic states, in our DFT code (576 atoms): 136 s on one H100.", "dielectric-dependent r²SCAN hybrid single point of the defect in the perfect supercell, with a search for lower electronic states, in our DFT code (576 atoms): 188 s on one H100.", "dielectric-dependent r²SCAN hybrid single point of the host alone in the perfect supercell, with a search for lower electronic states, in our DFT code (576 atoms): 161 s on one H100."]}